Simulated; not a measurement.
{"what": "Modifying a surface, as before an etch: N replaced by 3 F, on bare tetragonal W₂N(001), of the β-Mo₂N type", "coverage": "8 exchanges in the cell, which is 5.5 per nm², or 1 for each (1×1) cell of the unreconstructed face", "series": "The coverage changes, through 1, 4, 8 and 12 in the cell.", "method": "Plane-wave PAW DFT in our DFT code, with a smooth cutoff centred on 570 eV, a Γ-centred 3×3 mesh, a dipole correction, and Gaussian smearing of 0.2 eV, extrapolated to zero. Slabs and gases were relaxed in r²SCAN+rVV10. RPBE and rev-vdW-DF2 are single points on the r²SCAN+rVV10 structures and lattice, and of those only rev-vdW-DF2 has dispersion. The cell keeps the untreated lattice, so a modified layer can be strained. Energies have no zero-point, thermal or spin–orbit terms, and none is a barrier. Each slab's energy had a search for lower electronic states, spin-polarised ones included. Each gas is the lowest of a few shapes, in each functional's own lowest spin, which needn't be the measured ground state.", "starting_surface": "W₆₄N₃₂, over 146.5 Å². The slab was cut from the bulk crystal, with 4 atomic layers. The lowest 2 are held at the bulk's places. The best arrangements from annealing with the learned potential PET-MAD-S were at most 0.01 eV lower in DFT. This ordered crystal is a model of the cubic phase, whose N atoms are disordered.", "search": "Basin hopping with short anneals, on the learned potentials PET-MAD-XS and PET-MAD-S (1.6), which have no spin, tried 25,852 structures, with the added atoms on the surface, in its bonds and beneath it. The surface's own atoms could move, but none was added or lost beyond the exchange, which fixes only the net composition. A structure didn't count if a molecule had come off, if two like added atoms had bonded, if one lay among the held atoms, or if it stood over 6 Å above the starting top. DFT calculated 9 of them and relaxed 3, with PET-MAD-S choosing the optimiser's steps. 7 others went uncalculated, for want of time. The lowest in this cell needn't be the real surface's form, nor one that it can reach.", "known_errors": "This surface's values haven't been checked against measurements. On elemental metals, r²SCAN+rVV10 overbound 14 measured adatoms by a mean 12% of their bonds (0.41 eV), and RPBE erred by 5%. Against nine measured enthalpies of reactions among main-group gases, the bare electronic energies were off by a mean 2% (0.16 eV) in r²SCAN+rVV10, 8% in RPBE, 5% in rev-vdW-DF2 and 2% in HSE06. Against four of tungsten's fluorides, which also lack spin–orbit coupling, r²SCAN+rVV10 overbound by a mean 7% (0.9 eV). Removal energies haven't been checked against measurements, and aren't etch rates. They can jump by several eV between coverages, with how well the hole heals. Of about 1,600 whose remaining atoms another calculation also reached, a fifth were over 10% lower with the rest in its lowest known form. RPBE's removal energies can be far below the others'. In one test each on Si, TiN and HfO₂, relaxing the slabs in RPBE at its own volume raised them by 1, 5 and 19% (up to 0.65 eV), which closed under a fifth of that difference. A second search, twice as hard and from another seed, ended over 0.05 eV a cell above or below the first in 3 of 78 plain overlayers, and in 33 of 76 rebuilt layers. Those 33 differed by a median 3% of the mean reaction energy (0.04 eV), and four by over 10%. On the same structures and one k-point, VASP differed from our DFT code by a mean 0.7% in both 173 reaction energies (0.01 eV) and 100 removal energies (0.03 eV). Lower structures can still have been missed. A rebuilt layer's shift of levels depends on the structure that its search ended in, which all the methods share. In 76 such layers a second search moved it by a mean 22% (0.24 eV) in r²SCAN+rVV10, and by up to 2 eV, with a change of sign. It moved 78 plain overlayers' shifts by a mean 4%, and seven of those by 0.05 to 0.5 eV.", "doubts": ["Some of these results are doubtful; see the notes after them."], "lowest_structure_in_r²SCAN+rVV10": "Back bonds broken in the cell, besides those of the atoms that were exchanged: 4. Added atoms that lie beneath a neighbour: 0. New bonds among the surface's own atoms: 2 W–N.", "reaction_energies_eV (negative is downhill)": [{"reaction": "N(surface) + 3 HF(g) → 3 F(surface) + NH₃(g)", "mean_from_the_starting_surface": {"r²SCAN+rVV10": -3.54, "RPBE": -2.03, "rev-vdW-DF2": -2.72}, "methods_on_its_sign": "they agree", "mean_from_4_to_8_in_the_cell": {"r²SCAN+rVV10": -1.58, "RPBE": 0.45, "rev-vdW-DF2": -0.78}}, {"reaction": "N(surface) + 3/2 F₂(g) → 3 F(surface) + 1/2 N₂(g)", "mean_from_the_starting_surface": {"r²SCAN+rVV10": -10.99, "RPBE": -9.32, "rev-vdW-DF2": -10.01}, "methods_on_its_sign": "they agree"}], "taking_off_an_atom": {"about": "The energy to take one atom of the surface into the gas, alone or with ligands from within 5 Å. PET-MAD-S ranked up to 12 unlike atoms that have enough within that reach, mostly with only their own and the nearest others, and DFT relaxed what the easiest of those left behind. That had no further search, so each value is an upper bound on its reaction's energy in this cell. A lone atom was taken from a modified site. Bonds and moves are net changes, since a like atom can drop into the hole. Only these products were tried.", "from_this_surface": [{"leaves_as": "WF(g)", "its_unpaired_electrons_in_r²SCAN+rVV10": 5, "energy_eV": {"r²SCAN+rVV10": 8.31, "RPBE": 6.42, "rev-vdW-DF2": 8.31}, "methods_on_the_sign": "they agree", "bonds_cut": {"W–N": 1, "W–W": 1, "W–F": 2}, "its_ligands": "It had 1 of its 1 ligand already.", "atoms_tried": 12, "largest_move_of_the_rest_Å": 0.43, "doubts": ["Some of these results are doubtful; see the notes after them."], "notes_on_the_results": {"doubts": ["It's magnetic in r²SCAN+rVV10 (5.1 μB over all atoms) but hardly or not at all in RPBE, so that may be r²SCAN's known excess of magnetism."]}}, {"leaves_as": "WF₆(g)", "its_unpaired_electrons_in_r²SCAN+rVV10": 0, "energy_eV": {"r²SCAN+rVV10": 4.0, "RPBE": 0.03, "rev-vdW-DF2": 2.81}, "methods_on_the_sign": "too near zero to tell", "bonds_cut": {"W–F": 8, "W–N": 1, "W–W": 1}, "its_ligands": "It had 3 of its 6 ligands, and took 3 from other atoms.", "atoms_tried": 12, "largest_move_of_the_rest_Å": 0.52, "doubts": ["Some of these results are doubtful; see the notes after them."], "notes_on_the_results": {"doubts": ["It's magnetic in r²SCAN+rVV10 (5.4 μB over all atoms) but hardly or not at all in RPBE, so that may be r²SCAN's known excess of magnetism."]}}, {"leaves_as": "NF₃(g)", "its_unpaired_electrons_in_r²SCAN+rVV10": 0, "energy_eV": {"r²SCAN+rVV10": 11.58, "RPBE": 8.19, "rev-vdW-DF2": 10.37}, "methods_on_the_sign": "they agree", "bonds_cut": {"W–N": 4, "W–F": 6}, "its_ligands": "It had none of its 3 ligands, and took 3 from other atoms.", "atoms_tried": 5, "largest_move_of_the_rest_Å": 1.17, "doubts": ["Some of these results are doubtful; see the notes after them."], "notes_on_the_results": {"doubts": ["It's magnetic in r²SCAN+rVV10 (5.6 μB over all atoms) but hardly or not at all in RPBE, so that may be r²SCAN's known excess of magnetism."]}}], "from_the_starting_surface": [{"leaves_as": "W(g)", "its_unpaired_electrons_in_r²SCAN+rVV10": 6, "energy_eV": {"r²SCAN+rVV10": 8.07, "RPBE": 7.47, "rev-vdW-DF2": 8.79}, "methods_on_the_sign": "they agree", "bonds_cut": {"W–N": 3}, "atoms_tried": 3, "largest_move_of_the_rest_Å": 0.22, "doubts": ["Some of these results are doubtful; see the notes after them."], "notes_on_the_results": {"doubts": ["It's magnetic in r²SCAN+rVV10 (3.2 μB over all atoms) but hardly or not at all in RPBE, so that may be r²SCAN's known excess of magnetism."]}}]}, "the_modified_layer": {"about": "All in r²SCAN+rVV10, as means over each group. For the surface's own atoms, two numbers are the values before and after the modification. Bonds are judged by distance. A back bond joins two of the starting surface's atoms, other than H and terminal groups, and counts as broken once it's 25% longer or another atom has gone into it. ICOHP (more negative for a stronger covalent bond, and not a bond energy) and the bond order ICOBI come from our DFT code's own, still provisional projection, and compare only between bonds of the same elements. Bader's charges are left out where their basins are in doubt. Löwdin's depend on the projection, and show only trends.", "added_atoms": [{"atoms": "22 F, bonded to 2 W", "height_over_those_Å": 1.4, "Bader_charge_e": -0.66, "Löwdin_charge_e": -0.41, "F–W": {"length_Å": 2.069, "range_Å": [1.98, 2.25], "ICOHP_eV": -3.36, "ICOBI": 0.35}}, {"atoms": "2 F, bonded to 1 W", "height_over_those_Å": 1.52, "Bader_charge_e": -0.64, "Löwdin_charge_e": -0.43, "F–W": {"length_Å": 1.901, "ICOHP_eV": -5.78, "ICOBI": 0.63}}], "lowest_and_highest_added_atom_over_the_starting_top_Å": [0.88, 1.31], "mean_distance_to_the_nearest_like_added_atom_Å": {"F": 2.4}, "the_surface's_atoms": [{"atoms": "2 W, bonded to 2 F of the added atoms", "rise_Å": -0.25, "Bader_charge_e": [0.65, 0.95], "change_of_Löwdin_charge_e": 0.31, "back_bonds_an_atom": {"before": 4.0, "kept": 2.0, "broken": 1.0, "lost_in_the_exchange": 1.0, "new": {"W": 2.0}}, "kept_back_bonds": {"to": "W", "length_Å": [2.692, 2.639], "ICOHP_eV": [-2.7, -3.16], "ICOBI": [0.68, 0.731]}}, {"atoms": "14 W, bonded to 3 F of the added atoms", "rise_Å": 0.02, "Bader_charge_e": [0.85, 1.32], "change_of_Löwdin_charge_e": 0.41, "back_bonds_an_atom": {"before": 3.4, "kept": 1.6, "broken": 0.1, "lost_in_the_exchange": 1.7, "new": {"W": 1.6}}, "kept_back_bonds": {"to": "N, W", "length_Å": [2.41, 2.434], "ICOHP_eV": [-3.49, -3.71], "ICOBI": [0.647, 0.588]}}], "broken_back_bonds_in_the_cell": 4, "the_cell's_net_and_summed_absolute_moments_μB": {"before": [0.0, 3.0], "after": [0.58, 5.4], "note": "5.0 of that last sum lies on the held atoms at the slab's back, and not in the modified layer."}}, "levels_eV": {"work_function_before_and_after": {"r²SCAN+rVV10": [3.89, 6.43], "RPBE": [3.71, 6.0], "rev-vdW-DF2": [4.19, 6.42]}, "its_change": {"r²SCAN+rVV10": 2.54, "RPBE": 2.3, "rev-vdW-DF2": 2.23}}, "other_structures": {"others_that_r²SCAN+rVV10_relaxed_to_within_0.01_to_0.2_eV_a_cell": 1, "some_with_other_sites_or_bonds (which needn't be the next lowest)": [{"r²SCAN+rVV10_energy_above_this_one_eV_a_cell": 0.62, "added_atoms": "24 F bonded to 2 W. Broken bonds of the surface's own: 0."}]}, "structure": {"about": "Relaxed in r²SCAN+rVV10, in Cartesian Å, and without its 48 deepest atoms.", "cell": [[12.103, 0.0, 0.0], [0.0, 12.103, 0.0], [0.0, 0.0, 26.0]], "added": ["F 11.52 10.25 9.66", "F 5.47 4.20 9.66", "F 2.96 1.79 9.57", "F 9.02 7.84 9.57", "F 6.21 7.73 9.55", "F 0.16 1.66 9.54", "F 8.94 10.13 9.53", "F 2.89 4.08 9.52", "F 10.23 0.17 9.47", "F 4.19 6.22 9.45", "F 4.06 9.08 9.45", "F 5.79 1.66 9.44", "F 11.84 7.71 9.43", "F 10.12 3.02 9.43", "F 6.19 10.27 9.41", "F 0.15 4.21 9.41", "F 10.34 5.82 9.36", "F 4.29 11.88 9.36", "F 7.66 0.08 9.36", "F 1.61 6.13 9.35", "F 1.60 11.82 9.28", "F 7.64 5.77 9.28", "F 1.66 9.24 9.23", "F 7.71 3.19 9.23"], "others": ["W 10.42 10.54 8.14", "W 4.37 4.48 8.13", "W 4.81 7.55 8.11", "W 10.85 1.46 8.11", "W 7.63 7.51 8.09", "W 1.59 1.46 8.09", "W 4.58 10.41 8.05", "W 10.64 4.37 8.04", "W 4.28 1.58 8.03", "W 10.33 7.63 8.02", "W 7.64 10.50 8.01", "W 7.16 1.46 8.00", "W 1.58 4.45 8.00", "W 1.11 7.52 8.00", "W 1.52 10.53 7.73", "W 7.56 4.48 7.73", "N 9.00 1.54 7.50", "N 2.96 7.59 7.50", "W 0.11 3.10 6.27", "W 6.17 9.16 6.27", "W 9.16 6.04 6.25", "W 3.11 12.09 6.25", "W 12.02 9.14 6.23", "W 5.97 3.08 6.23", "W 9.06 9.05 6.19", "W 3.01 3.00 6.19", "W 5.97 6.13 6.18", "W 12.02 0.08 6.18", "W 9.05 0.04 6.18", "W 3.00 6.09 6.18", "W 9.10 3.04 6.13", "W 3.05 9.09 6.13", "W 0.05 6.13 6.12", "W 6.10 0.08 6.12", "N 10.50 10.61 6.09", "N 4.45 4.56 6.08", "N 1.50 1.49 6.07", "N 7.55 7.54 6.07", "N 4.56 10.55 6.06", "N 10.61 4.50 6.06"]}, "notes_on_the_results": {"doubts": ["It's magnetic in r²SCAN+rVV10 (5.4 μB over all atoms) but hardly or not at all in RPBE, so that may be r²SCAN's known excess of magnetism.", "Of the starting surface: It's magnetic in r²SCAN+rVV10 (3.0 μB over all atoms) but hardly or not at all in RPBE, so that may be r²SCAN's known excess of magnetism."]}, "run_times": ["r²SCAN+rVV10 relaxation of the starting surface in our DFT code, with other functionals' single points (96 atoms): 5,191 s on 16 vCPUs (AMD EPYC).", "r²SCAN+rVV10 relaxations of a gas in our DFT code, with other functionals' single points, 8 runs (1 to 7 atoms): 56 to 1,881 s each on 8 vCPUs (AMD EPYC).", "r²SCAN+rVV10 relaxations with the treatment undone, in our DFT code (96 atoms): 10,903 s on 60 vCPUs (AMD EPYC).", "r²SCAN+rVV10 relaxations of the surfaces that products leave behind, in our DFT code, with other functionals' single points (95 atoms): 3,436 s on 32 vCPUs (AMD EPYC).", "basin hopping on the learned potentials PET-MAD-XS and PET-MAD-S (1.6), 2 runs (112 atoms): 3,111 to 4,038 s each on 16 vCPUs (AMD EPYC).", "r²SCAN+rVV10 relaxations of a coverage's candidates in our DFT code, with other functionals' single points (112 atoms): 21,330 s on 32 vCPUs (AMD EPYC).", "r²SCAN+rVV10 relaxations of the surfaces that products leave behind, in our DFT code, with other functionals' single points, 2 runs (110 atoms): 7,514 to 14,543 s each on 60 vCPUs (AMD EPYC)."]}